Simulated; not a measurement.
{"formula": "Hg2OI", "space_group": "C2/c", "property": "band gap", "method": {"name": "HSE06, without phonons or spin–orbit coupling, but for the values that name the coupling", "program": "dft", "known_error": "In our tests on 150 semiconductors to which it gave 1 to 4 eV, HSE06 missed the measured gap by 0.3 eV on average, and was up to about 1 eV too narrow in ionic ones."}, "notes": ["HSE06's band edges were sought on its k-mesh, at points where the ground state's bands lie at or near their edges, and where its own levels pointed to a narrower gap. So a place that symmetry doesn't fix is usually taken from those bands, and is only rough.", "The change that spin–orbit coupling makes to the gap is from HSE06 made self-consistent with it.", "In our tests on 16 gaps under 4 eV, HSE06 with the coupling was 0.2 eV narrower than measured on average, and it can be 1 eV narrower in an ionic crystal.", "Coordinates of k are in the reciprocal axes of the conventional cell."], "structure": {"cell": {"a": 17.798, "b": 6.985, "c": 6.619, "beta": 101.97}, "sites": [["Hg", "8f", 0.0735, 0.161, 0.2772], ["Hg", "8f", 0.2477, 0.0978, 0.7251], ["O", "8f", 0.1966, 0.1453, 0.3359], ["I", "8f", 0.1115, 0.3293, 0.8157]], "relaxed_in": "r²SCAN+rVV10", "starting_structure": "a measured one from the Crystallography Open Database"}, "values": {"band_gap_eV": 1.6, "gap_type": "indirect", "valence_top_at": "near k = (0.63, 0.34, −0.06)", "conduction_bottom_at": "zone-boundary point k = (1, 0, 0)", "least_direct_gap_eV": 1.79, "least_direct_gap_at": "zone-boundary point k = (1, 0, 0)", "band_gap_with_spin_orbit_eV": 1.52, "least_direct_gap_with_spin_orbit_eV": 1.74}, "ground_state": {"method": "r²SCAN+rVV10", "program": "dft", "energy_above_hull_meV_per_atom": 0, "band_gap_eV": 1.12, "band_gap_with_spin_orbit_eV": 1.06, "magnetic_order": "none"}, "notes_on_the_results": {"notes": ["The remaining notes are on the crystal's structure and ground state.", "An estimate puts this formula's other structure higher. It rests on a stored DFT result in the DFT code's r²SCAN+D4, shifted by a fit to the scale of the DFT code's r²SCAN+rVV10. Only the shift depends on a structure that a learned potential relaxed."]}, "run_times": {"this_property": ["HSE06 single point with band energies (16 atoms, 48 k-points, bands at 5 k-points): 60 s on 32 vCPUs (AMD EPYC).", "HSE06 single point with band energies (16 atoms, 9 k-points, bands at 2 k-points): 26 s on 16 vCPUs (AMD EPYC).", "HSE06+SOC single point with band energies (16 atoms, 9 k-points, bands at 2 k-points): 1.8 min on 32 vCPUs (AMD EPYC).", "Together these used 98 vCPU-minutes."]}}